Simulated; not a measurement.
{"formula": "Y6Zn5Sn", "space_group": "Cmmm", "property": "optical response and colour of a metal", "method": {"name": "r²SCAN", "program": "dft", "known_error": "In our tests on 21 metals, its reflectance near 633 nm missed the measured one by 4 percentage points in the median, but by 19 to 28 in copper, TiN and AuAl₂, and in an earlier test by 38 in VN."}, "notes": ["The spectrum is that of independent particles, without local fields or spin–orbit coupling. The free electrons' damping isn't calculated, but taken as 0.1 eV. The transitions between bands are smeared by 0.1 eV, and their lifetimes, which would smooth peaks and dips, are left out.", "A reflectance is a flat surface's at normal incidence, and the colour is that of its mirror reflection in daylight. They and ε are means over polarisations. The film is free-standing and has that mean ε, and the sunlight is AM1.5G. The sphere is far smaller than the wavelength, and a value for a range is a mean over photon energy.", "The lowest plasmon is taken as the first energy at which ε₁ rises through zero with an ε₂ under 2, or under 5 if that zero is sharp. The strongest peak of energy loss can lie far higher. Over 8 eV ε₁ often grazes zero, so the plasmon can be many eV wide, and another zero could have counted. Its energy hasn't been tested against measurement."], "structure": {"cell": {"a": 5.086, "b": 15.332, "c": 7.188}, "sites": [["Y", "4k", 0, 0, 0.2423], ["Y", "8n", 0, 0.3296, 0.2437], ["Zn", "2b", 0.5, 0, 0], ["Zn", "4i", 0, 0.1653, 0], ["Zn", "4j", 0, 0.1749, 0.5], ["Sn", "2c", 0.5, 0, 0.5]], "relaxed_in": "r²SCAN", "starting_structure": "a guess, made by putting other elements into a known structure and scaling its cell"}, "values": {"unscreened_plasma_energy_of_free_electrons_eV": 2.73, "least_unscreened_plasma_energy_over_polarisations_eV": 2.27, "polarisation_of_plasmon_and_onset": "along a", "lowest_plasmon_eV": 12.89, "interband_onset_eV": null, "reflectance_percent": {"450 nm": 53, "550 nm": 53, "633 nm": 54, "650 nm": 54}, "permittivity_at_633_nm": {"ε1": 2.4, "ε2": 23}, "interband_ε2": {"0.5 eV": 31, "0.75 eV": 11, "1 eV": 12, "1.25 eV": 23, "1.5 eV": 27, "2 eV": 22, "3 eV": 13, "5 eV": 5.1}, "colour_CIELAB": {"L*": 78, "a*": 0, "b*": 1, "C*": 1}, "sunlight_absorbed_by_an_opaque_piece_percent": 46, "daylight_through_a_10_nm_film_percent": 22, "width_of_hyperbolic_range_eV": 0.0, "absorption_of_a_small_sphere_in_water_um2_per_um3": {"400 to 700 nm": 15, "700 to 1350 nm": 4.4}, "mean_interband_ε2_from_800_to_2500_nm": 18}, "ground_state": {"method": "r²SCAN", "program": "dft", "energy_above_hull_meV_per_atom": 45, "magnetic_order": "none"}, "notes_on_the_results": {"notes": ["The free electrons' plasma energy is 2.73 eV (3.0 along a, 2.3 along b and 2.8 along c). The plasmon is given for light polarised along a, where the crystal conducts best. That polarisation's ε₁ first rises through zero at 0.84 eV, but with an ε₂ of 12 that is too damped to count as a plasmon. The lowest zero that is sharp, or has little loss, is the plasmon at 12.89 eV.", "Up to 8 eV, the mean ε₂ of the transitions between bands has local peaks of 27 at 1.5 eV and 6.9 at 6.3 eV. For light polarised along a, the ε₂ of the transitions between bands is already over 1 at 0.3 eV, the lowest energy that is looked at, so no onset is given. A clear window, in which it stays under 1 just above the plasmon, is looked for only where the plasmon lies under 5 eV.", "At 633 nm, depending on the polarisation, it reflects 52% along a, 54% along b and 55% along c, a contrast of 3 points.", "The absorption of a small sphere of it in water has no strong, clear peak between 0.5 and 5 eV, but rises to 94 μm² per μm³ by 5 eV. The sphere's plasmon needs ε₁ near −3.5 and a small ε₂.", "From 2.12 eV to 2.39 eV, ε₁ is negative for one polarisation and positive for another, and that is the widest of several such stretches. But to count as hyperbolic it has to be larger in size than ε₂ in both, and no such range is 0.05 eV wide. Within that stretch it comes nearest at 2.30 eV, where ε is 0.76 + 18i along a, −0.84 + 19i along b and −0.18 + 20i along c."]}, "run_times": {"this_property": ["r²SCAN single point with independent-particle optics (12 atoms, 216 k-points, 108-point k-mesh for the optics, 181 bands, k·p interpolation between the k-points): 3.1 min on 4 vCPUs (Intel Xeon)."]}}